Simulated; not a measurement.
{"formula": "Ca3La2Rh2", "space_group": "C2/m", "property": "Bader charges", "method": {"name": "r²SCAN, with Bader's analysis of the density", "program": "our DFT code", "known_error": "In our tests on over 100 crystals, our DFT code's and VASP's mean charges of an element differed by 0.01 e in the median, and by about 0.3 e at most, in perchlorates, where our DFT code's match a calculation with all the electrons."}, "notes": ["Sites are numbered by element in the order of the structure's list, and are given only where an element's atoms differ by 0.05 e or more.", "A Bader charge is not an oxidation state: in a salt it's usually smaller, and in an alloy it also counts how the atoms share the space.", "Our own script averages the atoms' charges, and gives any maximum of the density on a bond between two like atoms of a non-metal or metalloid to those atoms.", "Electrons between the atoms, as in an electride, count as an atom's unless the density has a maximum there."], "structure": {"cell": {"a": 13.05, "b": 3.978, "c": 8.82, "beta": 111.54}, "sites": [["Ca", "2a", 0, 0, 0], ["Ca", "4i", 0.1271, 0, 0.4204], ["La", "4i", 0.3249, 0, 0.1887], ["Rh", "4i", 0.3094, 0, 0.8021]], "relaxed_in": "r²SCAN", "starting_structure": "a calculated one from the Alexandria database"}, "values": {"mean_charges_e": {"Ca": 1.06, "La": 0.7, "Rh": -2.28}, "charges_of_unlike_sites_e": {"Ca1": 1.18, "Ca2": 1.0}, "mean_basin_volumes_Å3": {"Ca": 20.9, "La": 34.5, "Rh": 40.6}}, "ground_state": {"method": "r²SCAN", "program": "our DFT code", "energy_above_hull_meV_per_atom": 7, "magnetic_order": "none"}, "run_times": {"this_property": ["Our DFT code, r²SCAN single point with Bader charges (7 atoms, 441 k-points): 14 s on 16 vCPUs (AMD EPYC)."]}}